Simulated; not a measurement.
{"formula": "Sr2MgS3", "space_group": "Pnma", "property": "barrier to an ion's migration", "of": {"ion": "Mg", "charge": 2, "mechanism": "vacancy", "path": "the easiest that leads in all three directions"}, "method": {"name": "r²SCAN in a supercell, on paths from nudged elastic bands in the learned potential PET-MAD", "program": "The DFT code, with UPET 0.3.1 and ASE 3.30 for the paths", "known_error": "For doubly charged ions in crystals without moments we have compared only four barriers with measurements, which plain r²SCAN missed by 0.1 to 0.3 eV, three of them too low; the highest of those barriers is about 2.7 eV."}, "notes": ["The barrier is the least energy, above the lowest form of one isolated vacancy, at which the hops that were found join into one network in three directions. The energy to make the vacancy, its binding to other defects, and zero-point motion are left out.", "The supercell has 96 atoms and repeats every 12.0 Å, with the crystal's lattice held. The vacancy is made by removing Mg²⁺, against a uniform background charge, so no polaron goes with it.", "The potential's own figures and the size corrections come from structures that the learned potential PET-MAD relaxed and DFT didn't. The potential was trained on r²SCAN, and has no notion of charge.", "Each energy has its own size correction, for the strain between the defect and its periodic copies, which the potential finds in a cell of 288 atoms.", "The search follows a limited number of forms and hops, and can miss a lower path.", "Fixed settings of the search for hops, unless a run says otherwise: BFGS relaxes the defect's forms to 0.015 eV/Å or for 150 steps, whichever comes first. Each hop is first relaxed halfway along, in up to 5 of the roomiest ways past the atoms in between. Only hops that may bear on a barrier, and a few more, get a band, by one of those ways. Another way gets one only if its middle lies below that band's top, so a lower way can be missed. A band starts with 5 to 9 images between its ends, and has springs of 1 eV/Å² and the improved tangent. FIRE moves it to 0.3 eV/Å or for 25 steps, and then, with its top image climbing and looser limits for the others, to 0.04 eV/Å or for 80 steps. A band that passes a resting place is split there. A top image that hasn't settled is then moved on its own, by BFGS. A hop is given up if its ends relax to other places, if over 0.12 eV/Å is left on its top image, or if an atom jumps over 2.2 Å between images. In a larger cell BFGS relaxes each form and saddle to 0.01 eV/Å or for 110 steps, with a saddle kept from moving along its unstable mode, or along its band if none is found. It counts as lost there if its fastest atom's distance to one of its 4 nearest neighbours changes by over 0.3 Å. Any band still running 120 minutes into the search is stopped, and so is any relaxation at 180 minutes.", "Fixed settings of the denser bands in PET-MAD: up to 12 hops that still have no saddle, and may decide the easiest path or the barrier that was asked for, get such bands from two starts, and keep the lower. Those have 7 to 35 images between their ends, whatever number the run has set, and springs of 5 eV/Å². FIRE moves them whole for up to 250 steps, and only then do their top images climb, by BFGS. They are given up 220 minutes into the search, and in this potential the search's other two limits on time are 180 minutes longer than usual.", "Fixed settings of DFT's correction of a hop: it takes up to 10 quasi-Newton steps, which start from the potential's force constants and move no atom over 0.2 Å. They end once the next is predicted to change the energy by under 0.02 eV, or 0.06 after the last that is allowed, and that change is added. A saddle whose first forces reach 0.15 eV/Å (rms) is also tested by a step off it, if any step is left.", "The remaining notes are on the crystal's structure and ground state.", "The gap in r²SCAN is typically 20 to 30% too narrow, by our tests."], "caution": "Some of these results are doubtful; see the notes after them.", "values": {"barrier_in_all_three_directions_eV": 4.28, "hops_calculated_in_DFT": [{"between": "two Mg sites", "length_Å": 6.0, "direction": "along ⟨201⟩", "saddle_above_the_lowest_form_eV": 4.28}], "neighbours_of_the_moving_ion": {"at_the_limiting_saddle": "3 S at 2.25 to 2.38 Å and 2 Sr at 2.75 Å", "nearest_other_atom_there": "S at 3.64 Å", "nearest_S_there_had_they_not_moved": "2.09 to 2.56 Å", "nearest_S_when_it_is_on_its_lattice_site": "4 at 2.41 to 2.45 Å"}, "size_correction_in_the_barrier_eV": -0.08, "by_the_learned_potential_alone": {"barrier_in_all_three_directions_eV": 4.28, "energies_along_the_limiting_hop_without_size_correction_eV": [0.0, 0.4, 0.9, 1.98, 3.73, 4.35, 3.94, 3.48, 2.37, 0.38, 0.01], "limiting_hop_bows_by_Å": 1.0}}, "structure": {"cell": {"a": 8.663, "b": 4.122, "c": 16.564}, "sites": [["Sr", "4c", 0.0934, 0.25, 0.2178], ["Sr", "4c", 0.2161, 0.25, 0.9516], ["Mg", "4c", 0.1081, 0.25, 0.6247], ["S", "4c", 0.0357, 0.25, 0.4031], ["S", "4c", 0.1648, 0.25, 0.7695], ["S", "4c", 0.3679, 0.25, 0.5723]], "relaxed_in": "r²SCAN", "starting_structure": "a calculated one from the Open Quantum Materials Database"}, "ground_state": {"method": "r²SCAN", "program": "dft", "energy_above_hull_meV_per_atom": 58, "magnetic_order": "none"}, "notes_on_the_results": {"notes": ["For the vacancy, DFT's energy is that of a structure which the potential relaxed and DFT didn't, since DFT's forces on it were already small. The path also needs 1 other kind of hop, with a lower saddle, which this calculation left to the potential. The search tries no hop longer than 6.3 Å, and the 4.28 eV hop is nearly that long, so it may have missed a lower path.", "On the potential's vacancy and saddle, r²SCAN found forces of 0.04 eV/Å (rms). Relaxing the saddle in r²SCAN moved atoms by up to 0.06 Å. That took 1 step for the saddle.", "Of 3 candidate hops, the potential has a finished band for each. With no correction for the cell's size, it has the limiting hop's top at 4.35 eV. The lowest hops that this calculation left to the potential are one of 4.12 Å along b, with its top at 1.75 eV; one of 4.98 Å, at 2.54 eV.", "The easiest path, which crosses the crystal along b, takes 1.84 eV, by a calculation that rests partly on structures which only the potential relaxed.", "The potential's own barrier is rough, as any over 3 eV is, since a potential learns few cells that are so squeezed.", "In the supercell the potential has 1.75 eV for the saddle that limits its own easiest path, and on the same structures, with no atom moved, a second potential, PET-OMat, has 1.68 eV."]}, "run_times": {"this_property": ["The learned potential PET-MAD, relaxations and nudged elastic bands for a vacancy's hops, then single points of the smaller cell in PET-OMat (95 atoms, at least 3 paths, minima and saddles relaxed again with 287 atoms): 2.9 min on 16 vCPUs (Intel Xeon).", "The learned potential PET-MAD, finite-difference Hessian to precondition DFT's steps, 2 runs (95 atoms): 1.9 min each on 4 vCPUs (AMD EPYC).", "r²SCAN single point, 3 runs (95 atoms, 1 k-point, charged cell): 14 to 19 s each on 16 vCPUs (AMD EPYC), summing to 48 s.", "Together these used 74 vCPU-minutes."]}}